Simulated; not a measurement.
{"formula": "CaSi(PO4)2", "space_group": "C2/m", "property": "large polarons", "method": {"name": "r²SCAN, by Fröhlich's model and Feynman's solution of it, from the band masses, the Born charges and the vibrations at Γ", "program": "dft", "known_error": "In our tests on six simple semiconductors and halides, the electrons' coupling lay within 20% of the value that follows from measurements in five (listed by Devreese, arXiv:cond-mat/0004497) and was half of it in CuCl (whose measured phonon we took from memory), and holes, edges of d or f bands and compounds of Pb, Bi or Po weren't tested."}, "notes": ["Masses are in electron masses, at the polar phonons' energy from each band edge, and α is the Fröhlich coupling. The model leaves out short-range forces, which can trap a carrier whatever its α.", "Here k is in the reciprocal vectors of the cell that is given.", "The remaining notes are on the crystal's structure and ground state.", "The gap in r²SCAN is typically 20 to 30% too narrow, by our tests."], "caution": "Some of these results are doubtful; see the notes after them.", "values": {"electron_frohlich_coupling": 4.09, "electron_polaron_binding_meV": 216, "electron_polaron_mass_m_e": 1.4, "hole_frohlich_coupling": 8.1, "hole_polaron_binding_meV": null, "hole_polaron_mass_m_e": null, "mean_longitudinal_polar_phonon_meV": 50}, "structure": {"cell": {"a": 7.652, "b": 4.995, "c": 6.903, "beta": 93.08}, "sites": [["Ca", "2a", 0, 0, 0], ["Si", "2c", 0, 0, 0.5], ["P", "4i", 0.3628, 0, 0.7119], ["O", "4i", 0.2223, 0, 0.5475], ["O", "4i", 0.3015, 0, 0.9148], ["O", "8j", 0.0217, 0.2465, 0.313]], "relaxed_in": "r²SCAN", "starting_structure": "a calculated one from the Open Quantum Materials Database"}, "ground_state": {"method": "r²SCAN", "program": "dft", "energy_above_hull_meV_per_atom": 17, "magnetic_order": "none"}, "notes_on_the_results": {"notes": ["ε∞ is 2.75 and ε₀ is too large to be sure of, and 1/ε∞ − 1/ε₀, as a mean over directions, is 0.298. The longitudinal polar modes that screen most lie between 10 and 153 meV. One mean stands for them only roughly.", "Electrons, at Γ: the conductivity mass is 0.53, and α uses ⟨√m⟩² = 0.53. Summed over the polar modes, α is 4.09, and with a mean phonon of 50 meV the length √(ħ/2mω) is 12.0 Å. The polaron is bound by 216 meV, and its mass is 1.4.", "Holes, at the zone-boundary point k = (1, 0, 0): the conductivity mass is 1.7, and α uses ⟨√m⟩² = 2.2. Summed over the polar modes, α is 8.10, and with a mean phonon of 50 meV the length √(ħ/2mω) is 5.9 Å. The polaron is bound by 496 meV, and its mass is 230. With the band's anisotropy, the coupling is taken to add to the polaron's mass as α = 10.30 would in a round band. By direction and band, the masses run from about 1.2 to 16 or more, so one mass stands for them only roughly. The polaron's binding and mass count as no value, since so strongly coupled a carrier may well trap itself and hop, which a large polaron's model doesn't describe."]}, "run_times": {"this_property": ["r²SCAN DFPT Γ-point phonons, permittivity and Born charges with their ground state (12 atoms, 75 k-points, further k-points of its own for the field's response): 18 s on 16 vCPUs (Intel Xeon).", "r²SCAN single point with band energies, 5 runs (12 atoms, 75 k-points): from 4 s (bands at 6 k-points) to 7 s (bands at 105 k-points) on 4 vCPUs (AMD EPYC), summing to 26 s.", "Together these used 6.5 vCPU-minutes."]}}